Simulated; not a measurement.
{"formula": "GeTe", "space_group": "Fm-3m", "property": "the electronic and static permittivities, Born charges and optical vibrations at Γ", "method": {"name": "the dielectric response, starting from the crystal as relaxed in PBE+D3", "program": "our DFT code", "as_run": ["Our DFT code calculated the response to a field and the vibrations at Γ by perturbation theory in PBE+D3, for the relaxed crystal."], "in_general": "Perturbation theory gives the electronic permittivity and, except in most magnets, the Born charges. Where it can't take the ground state's functional, another stands in. Harmonic vibrations give the ions' part. Against measurements, r²SCAN's electronic permittivity was typically 5% off (HSE06's 2%), at worst 31% high or 66% low, and the top frequency 3%. Across 120 crystals, r²SCAN's static permittivity was typically 4% off below 20, and 21% above. Our DFT code gives the electrons' response and force constants. A repeat uses VASP. Our own scripts take slopes where runs give only forces or Berry phases, impose symmetry and sum rules, find the modes, and apply Gonze and Lee's formulas.", "caveats": ["In our tests r²SCAN's ε∞ was 7% above measurement in GaAs, but 29% in Cu₂O, whose band edge has d states.", "At room temperature the crystal is rhombohedral, so a measurement may be of that form and not of this one."]}, "notes": ["Our DFT code calculated the response to a field and the vibrations at Γ by perturbation theory in PBE+D3, for the relaxed crystal."], "caution": "Some of these results are doubtful; see the notes after them.", "structure": {"cell": {"a": 5.924}, "sites": [["Ge", "4a", 0, 0, 0], ["Te", "4b", 0.5, 0.5, 0.5]], "relaxed_in": "PBE+D3", "starting_structure": "a calculated one from the Materials Project"}, "values": {"electronic_permittivity": null, "static_permittivity": null, "refractive_index": null, "birefringence": null, "lowest_optical_vibration_at_Γ_in_cm⁻¹": null, "highest_vibration_at_Γ_without_the_longitudinal_shift_in_cm⁻¹": null, "highest_vibration_at_Γ_with_the_longitudinal_shift_in_cm⁻¹": null}, "notes_on_the_results": {"notes": ["This tool's values are printed only as calculated, and are too unsure to count as results. In PBE+D3 the least direct gap is only 0.22 eV, which is under the limit that we set for relying on the response to a field.", "Electronic permittivity ε∞, with the ions held: 93.22. Well below the gap and above the vibrations, the mean gives a refractive index of 9.655. In PBE+D3, whose gaps are usually too narrow, the least direct gap is only 0.22 eV, so the index and the figures that follow from it may be too large. In our tests r²SCAN's ε∞ was 7% above measurement in GaAs, but 29% in Cu₂O, whose band edge has d states.", "Born charges in e, as means over directions: Ge +9.96, Te −9.96.", "The static permittivity is too unsure to count as a result. A vibration at Γ is imaginary, at 90i cm⁻¹, so in PBE+D3 the crystal would distort, unless zero-point motion or heat holds it. The ions' response holds only at a minimum. Moving the atoms along the vibration at 90i cm⁻¹ would lower the space group to I4mm, R3m or Imm2, or further, depending on how its components are combined. From the electrons and the real vibrations alone, the static permittivity would be 93.2.", "Optical vibrations at Γ, without the longitudinal shift, in cm⁻¹: 90i* (×3). Those marked * are infrared-active. With the field that a long polar wave brings, the highest frequency in any direction is 117 cm⁻¹."], "on_the_method": {"caveats": ["This tool's values are printed only as calculated, and are too unsure to count as results.", "In PBE+D3, whose gaps are usually too narrow, the least direct gap is only 0.22 eV, so the index and the figures that follow from it may be too large.", "The static permittivity is too unsure to count as a result. A vibration at Γ is imaginary, at 90i cm⁻¹, so in PBE+D3 the crystal would distort, unless zero-point motion or heat holds it."]}}, "run_times": {"this_calculation": ["Our DFT code, PBE+D3 DFPT Γ-point phonons, permittivity and Born charges with their ground state (2 atoms, 9×9×9 k-mesh, 18×18×18 non-uniform k-mesh for the field's response in a reduced basis): 75 s on 4 vCPUs (Intel Xeon)."]}}